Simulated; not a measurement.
{"formula": "Sr2HfSnO6", "space_group": "P2_1/c", "property": "dielectric response", "method": {"name": "r²SCAN perturbation theory, at 0 K", "program": "dft", "known_error": "In our tests against measurements, in r²SCAN, electronic permittivities under 5, in transition metals' compounds, were typically 10% off (4 crystals), and static ones from 20 to 40 were 16% off (20, mostly measured at room temperature)."}, "notes": ["The indices and the reflectance, at normal incidence, hold well below the gap and above the vibrations, and the polarisability is by Clausius and Mossotti's relation. A single permittivity is a mean over directions, and the single index and the reflectance follow from the mean electronic permittivity. The principal indices are listed lowest first, and the birefringence is their spread.", "Tensors have x along a and y in the plane of a and b, and a Born tensor is that of the atom at its site's listed position, with a row for each direction of the field. An element's sites are numbered in the structure's order.", "The listed frequencies are harmonic, at Γ and transverse, with each degenerate set given once. Stability away from Γ wasn't calculated.", "The values leave out spin–orbit coupling.", "The remaining notes are on the crystal's structure and ground state.", "The gap in r²SCAN is typically 20 to 30% too narrow, by our tests."], "caution": "The crystal's structure or ground state is in some doubt; see the notes after the results.", "structure": {"cell": {"a": 5.745, "b": 5.762, "c": 9.949, "beta": 125.24}, "sites": [["Sr", "4e", 0.2556, 0.0246, 0.7504], ["Hf", "2a", 0, 0, 0], ["Sn", "2d", 0.5, 0, 0.5], ["O", "4e", 0.1854, 0.0128, 0.2508], ["O", "4e", 0.2549, 0.7189, 0.0346], ["O", "4e", 0.3156, 0.2202, 0.0341]], "relaxed_in": "r²SCAN", "starting_structure": "a calculated one from the Alexandria database"}, "values": {"static_permittivity": 20.2, "electronic_permittivity": 3.93, "ionic_permittivity": 16.3, "refractive_index": 1.98, "principal_refractive_indices": [1.98, 1.981, 1.99], "birefringence": 0.009, "reflectance_below_the_gap": 0.109, "electronic_polarisability_Å3_per_formula_unit": 15.9, "static_permittivity_tensor": [[18.4, 0, 0.1], [0, 21.7, 0], [0.1, 0, 20.5]], "electronic_permittivity_tensor": [[3.96, 0, 0], [0, 3.92, 0], [0, 0, 3.92]], "born_charges_e": [{"site": "Sr", "mean": 2.5, "tensor": [[2.55, -0.1, 0.02], [-0.11, 2.48, -0.01], [-0.02, -0.02, 2.47]]}, {"site": "Hf", "mean": 5.33, "tensor": [[5.36, -0.2, 0.32], [0.12, 5.29, 0.06], [-0.22, 0.08, 5.34]]}, {"site": "Sn", "mean": 4.53, "tensor": [[4.53, -0.17, -0.28], [0.13, 4.54, -0.03], [0.22, -0.06, 4.54]]}, {"site": "O1", "mean": -2.48, "tensor": [[-1.95, -0.02, 0.12], [-0.06, -1.81, -0.03], [0.16, -0.05, -3.67]]}, {"site": "O2", "mean": -2.48, "tensor": [[-2.68, 0.9, -0.09], [0.9, -2.89, 0.14], [-0.08, 0.1, -1.87]]}, {"site": "O3", "mean": -2.47, "tensor": [[-2.86, -0.87, -0.07], [-0.92, -2.69, -0.06], [-0.07, -0.01, -1.86]]}], "infrared_active_frequencies_cm-1": [92, 94, 105, 114, 123, 133, 135, 137, 149, 196, 204, 220, 222, 223, 228, 242, 246, 253, 260, 274, 303, 305, 310, 321, 350, 372, 446, 583, 585, 592, 597, 598, 606], "permittivity_that_each_adds": [0.02, 0.19, 0.51, 0.49, 0.5, 0.11, 1.58, 1.23, 0.85, 0.2, 0.14, 1.75, 1.42, 1.77, 0.06, 0.0, 0.07, 0.27, 0.27, 1.29, 0.1, 0.99, 0.97, 0.34, 0.0, 0.0, 0.01, 0.01, 0.0, 0.38, 0.0, 0.37, 0.33], "other_optical_frequencies_cm-1": [90, 111, 116, 119, 128, 134, 144, 165, 167, 234, 274, 294, 311, 324, 390, 403, 411, 438, 565, 566, 569, 727, 769, 790], "highest_polar_longitudinal_frequency_cm-1": 727}, "ground_state": {"method": "r²SCAN", "program": "dft", "energy_above_hull_meV_per_atom": 0, "magnetic_order": "none"}, "notes_on_the_results": {"notes": ["Of the 16.3 that the ions add to the mean permittivity, 1.77 comes from the vibration at 223 cm⁻¹ (kinetic energy 44% Hf, 36% O and 19% Sn), 1.75 from that at 220 cm⁻¹ (48% Hf, 39% O and 11% Sn) and 1.58 from that at 135 cm⁻¹ (63% Sr, 16% Hf and 11% O). The lowest vibration that adds 0.1 or more is at 94 cm⁻¹ (60% Sr and 36% Hf), and adds 0.19. The polar vibrations' mean frequency, weighted by what each adds and taken over inverse squares, is 180 cm⁻¹.", "The lowest optical vibration's kinetic energy is 68% Sr and 32% O, and the highest one's 100% O.", "The structure's symmetry forbids piezoelectricity.", "The remaining notes are on the crystal's structure and ground state.", "Learned potentials relaxed some other structures of this formula and put them higher, and DFT didn't calculate them, so one may still be lower."]}, "run_times": {"this_property": ["r²SCAN DFPT Γ-point phonons, permittivity and Born charges with their ground state (20 atoms, 36 k-points, further k-points of its own for the field's response): 2.3 min on 16 vCPUs (Intel Xeon)."]}}